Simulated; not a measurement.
{"formula": "CaAg4Sn12", "space_group": "Im-3", "property": "relaxed structure and formation energy", "method": {"name": "r²SCAN", "program": "dft", "known_error": "On alloys and other crystals with few anions or none in our tests, it missed measured formation enthalpies by 0.05 eV per atom and volumes by 1.5% on average. Its competing phases and elements may have used any of our builds. Put on one zero, their energies agreed within 0.13 meV per atom in nine of ten, but about one magnetic run in fifty ended in another state."}, "notes": ["A learned potential took the relaxation's first steps, and DFT finished it. No distortion of lower symmetry was looked for, except any that an order of spins or orbitals brings, so the crystal may be unstable against one.", "The values with spin–orbit coupling rest on a further run, with no atom moved. All the others leave it out.", "The hull is built from a list of measured and predicted phases of these elements, in the same method. Most of those were relaxed by a learned potential and then loosely by DFT, which in a few left the potential's cell as it was.", "In our tests the cohesive energies of 22 transition metals missed by 0.4 eV per atom on average, and a compound carries its elements' errors in proportion.", "The states at the Fermi level are averaged over about 0.1 eV.", "The formation energy is relative to fcc Ca, fcc Ag and grey Sn.", "Our list of phases has no other structure of this formula, so none was compared.", "r²SCAN puts grey tin, the reference for Sn, about 0.1 eV per atom too far below white tin, the metal (against the real difference in Mehl et al., arXiv:2010.07168). So a metal's formation energy can be about 0.1 eV too high for each Sn atom, as our fit to measured intermetallics also finds, with a wide scatter. That changes its energy above the hull only where elemental Sn is a competing phase."], "values": {"formation_energy_eV_per_atom": 0.054, "energy_above_hull_meV_per_atom": 153, "cohesive_energy_eV_per_atom": 3.05, "band_gap_eV": 0.0, "states_at_fermi_level_per_eV_per_atom": 0.42, "unenhanced_sommerfeld_coefficient_mJ_per_K2_per_mol_of_atoms": 0.99, "density_g_per_cm3": 6.96, "volume_Å3_per_atom": 26.61, "magnetic_order": "none", "formation_energy_with_spin_orbit_eV_per_atom": 0.053, "band_gap_with_spin_orbit_eV": 0.0, "states_at_fermi_level_with_spin_orbit_per_eV_per_atom": 0.42, "dimensions_of_bonding": 3, "is_polar": false, "nearest_neighbours_Å": {"Ag–Sn": 2.76, "Ca–Sn": 3.7}, "neighbours": {"Ca": "12 Sn at 3.70 Å", "Ag": "6 Sn at 2.76 Å [octahedron, angles 83 to 97°]", "Sn": "2 Ag at 2.76 Å, 2 Sn at 2.91 and 3.00 Å and 1 Ca at 3.70 Å [4 more Sn at 3.64 Å]"}, "lowest_mixture_of_other_formulas": [{"formula": "Sn", "share_of_atoms": 0.647}, {"formula": "CaAgSn", "space_group": "P-6m2", "share_of_atoms": 0.176, "formation_energy_eV_per_atom": -0.564, "structure_is_by_analogy": true}, {"formula": "Ag", "share_of_atoms": 0.176}], "energy_above_that_mixture_meV_per_atom": 153}, "structure": {"cell": {"a": 9.672}, "sites": [["Ca", "2a", 0, 0, 0], ["Ag", "8c", 0.25, 0.25, 0.25], ["Sn", "24g", 0, 0.1551, 0.3495]], "relaxed_in": "r²SCAN", "before_relaxation": {"source": "a guess, made by putting other elements into a known structure and scaling its cell", "space_group": "Im-3", "cell": {"a": 9.754}, "sites": [["Ca", "2a", 0, 0, 0], ["Ag", "8c", 0.25, 0.25, 0.25], ["Sn", "24g", 0, 0.1537, 0.3475]]}}, "notes_on_the_results": {"notes": ["No moments survive from a start with parallel spins."]}, "run_times": {"relaxation_and_ground_state": ["The learned potential PET-MAD, first guess at the structure, which DFT may not use (17 atoms): 13 s on 4 vCPUs (Intel Xeon).", "r²SCAN single point, 2 runs (17 atoms): 14 s (5×5×5 k-mesh, light settings) and 24 s (3×3×3 k-mesh, spin-polarised) on 4 vCPUs (Intel Xeon).", "r²SCAN single point (17 atoms, 5×5×5 k-mesh, spin-polarised, light settings): 6 s on 16 vCPUs (AMD EPYC).", "r²SCAN relaxation, 2 runs (17 atoms): 8 s (5×5×5 k-mesh, 5 steps) and 12 s (6×6×6 k-mesh, 3 steps) on 16 vCPUs.", "r²SCAN single point with band energies (17 atoms, 5×5×5 k-mesh, bands at 35 k-points): 9 s on 16 vCPUs (AMD EPYC).", "r²SCAN single point with density of states (17 atoms, 4×4×4 k-mesh, 8×8×8 k-mesh for the density of states): 12 s on 16 vCPUs (Intel Xeon).", "r²SCAN+SOC single point with density of states (17 atoms, 4×4×4 k-mesh, 8×8×8 k-mesh for the density of states): 30 s on 16 vCPUs (AMD EPYC).", "Together these used 24 vCPU-minutes."]}}